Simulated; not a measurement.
{"formula": "Hf2InC", "space_group": "P6_3/mmc", "property": "formation and cohesive energy", "units": {"formation energy": "eV per atom", "cohesive energy": "eV per atom"}, "notes": ["These energies are for 0 K, without zero-point motion, and without spin–orbit coupling unless their method names it.", "The starting structure is a calculated one from the Materials Project, with 8 atoms in the primitive cell.", "A method without structure_from relaxed the crystal itself. Its time sums all of its runs on this crystal, with any search of magnetic orders. A method with structure_from starts from that ground state, whose runs its time leaves out, and so does one with relaxed_again_from, which then relaxes the crystal by its own method. Runs on elements and free atoms, which many crystals share, are mostly left out too. Machines differ, so like runs' times can differ severalfold. K-points are counted before symmetry."], "notes_on_several_methods": [{"methods": ["r²SCAN", "r²SCAN+rVV10", "r²SCAN+rVV10, corrected for spin–orbit coupling", "r²SCAN, corrected for spin–orbit coupling"], "note": "In tests, the formation energies of hafnium's oxides and nitrides differed by up to 0.07 eV per atom between programs that used the same functional."}], "calculated": {"the local density approximation": [{"method": "LDA", "program": "our DFT code", "notes": ["Its PAW files were made for PBE, and in tests two programs' LDA formation energies typically differed by 0.01 eV per atom, and by 0.02 in oxides."], "values": {"formation energy": -0.789}, "vCPU_hours": 0.11, "longest_run": "Our DFT code, LDA single point with band energies (8 atoms, 432 k-points, bands at 150 k-points): 25 s on 4 vCPUs (Intel Xeon)"}], "GGAs": [{"method": "BLYP", "program": "our DFT code", "values": {"formation energy": -0.631}, "vCPU_hours": 0.089, "longest_run": "Our DFT code, BLYP single point with band energies (8 atoms, 432 k-points, bands at 144 k-points): 27 s on 4 vCPUs (Intel Xeon)"}, {"method": "PBE", "program": "our DFT code", "values": {"formation energy": -0.701}, "vCPU_hours": 0.11, "longest_run": "Our DFT code, PBE single point with band energies (8 atoms, 432 k-points, bands at 150 k-points): 27 s on 4 vCPUs (Intel Xeon)"}, {"method": "PBEsol", "program": "our DFT code", "values": {"formation energy": -0.768}, "vCPU_hours": 0.098, "longest_run": "Our DFT code, PBEsol single point with band energies (8 atoms, 432 k-points, bands at 150 k-points): 26 s on 4 vCPUs (Intel Xeon)"}, {"method": "revPBE", "program": "our DFT code", "values": {"formation energy": -0.674}, "vCPU_hours": 0.077, "longest_run": "Our DFT code, revPBE single point (8 atoms, 900 k-points): 18 s on 4 vCPUs (Intel Xeon)"}, {"method": "RPBE", "program": "our DFT code", "values": {"formation energy": -0.665}, "vCPU_hours": 0.092, "longest_run": "Our DFT code, RPBE single point with band energies (8 atoms, 432 k-points, bands at 150 k-points): 27 s on 4 vCPUs (Intel Xeon)"}], "GGAs with dispersion forces": [{"method": "BEEF-vdW", "program": "VASP 6.6.1", "values": {"formation energy": -0.667}}, {"method": "optB86b-vdW", "program": "VASP 6.6.1", "values": {"formation energy": -0.758}}, {"method": "optB88-vdW", "program": "VASP 6.6.1", "values": {"formation energy": -0.734}}, {"method": "PBE+D3", "program": "our DFT code", "values": {"formation energy": -0.741}, "vCPU_hours": 0.098, "longest_run": "Our DFT code, PBE+D3 single point with band energies (8 atoms, 432 k-points, bands at 150 k-points): 20 s on 4 vCPUs (Intel Xeon)"}, {"method": "rev-vdW-DF2", "program": "VASP 6.6.1", "values": {"formation energy": -0.748}}, {"method": "revPBE+D3", "program": "our DFT code", "values": {"formation energy": -0.755}, "vCPU_hours": 0.089, "longest_run": "Our DFT code, revPBE+D3 single point with band energies (8 atoms, 432 k-points, bands at 150 k-points): 27 s on 4 vCPUs (Intel Xeon)"}, {"method": "rVV10", "program": "VASP 6.6.1", "values": {"formation energy": -0.626}}, {"method": "vdW-DF-cx", "program": "VASP 6.6.1", "values": {"formation energy": -0.78}}, {"method": "vdW-DF2", "program": "VASP 6.6.1", "values": {"formation energy": -0.544}}, {"method": "vdW-DF3-opt2", "program": "VASP 6.6.1", "values": {"formation energy": -0.752}}], "meta-GGAs": [{"method": "LAK", "program": "VASP 6.6.1", "values": {"formation energy": -0.731}}, {"method": "MS2", "program": "VASP 6.6.1", "values": {"formation energy": -0.73}}, {"method": "revTPSS", "program": "VASP 6.6.1", "notes": ["In our tests this functional took one or more elements, which it isn't run on, to energies that seem too low by over 0.1 eV per atom. A compound could do the same."], "values": {"formation energy": -0.81}}, {"method": "r²SCAN", "program": "our DFT code", "values": {"formation energy": -0.819, "cohesive energy": 6.5}, "vCPU_hours": 0.13, "longest_run": "Our DFT code, r²SCAN single point with band energies (8 atoms, 432 k-points, bands at 150 k-points): 28 s on 4 vCPUs (AMD EPYC)"}, {"method": "r²SCAN", "program": "VASP 6.6.1", "values": {"formation energy": -0.83, "cohesive energy": 6.55}}, {"method": "r²SCAN+D3", "program": "our DFT code", "values": {"formation energy": -0.836}, "vCPU_hours": 0.13, "longest_run": "Our DFT code, r²SCAN+D3 single point with band energies (8 atoms, 432 k-points, bands at 150 k-points): 32 s on 4 vCPUs (Intel Xeon)"}, {"method": "r²SCAN+D4", "program": "our DFT code", "values": {"formation energy": -0.83}, "vCPU_hours": 0.13, "longest_run": "Our DFT code, r²SCAN+D4 single point with band energies (8 atoms, 432 k-points, bands at 150 k-points): 30 s on 4 vCPUs (Intel Xeon)"}, {"method": "r²SCAN+rVV10", "program": "our DFT code", "values": {"formation energy": -0.842, "cohesive energy": 6.77}, "vCPU_hours": 0.18, "longest_run": "Our DFT code, r²SCAN+rVV10 single point (8 atoms, 98 k-points, spin-polarised): 17 s on 4 vCPUs (Intel Xeon)"}, {"method": "SCAN", "program": "VASP 6.6.1", "values": {"formation energy": -0.784}}, {"method": "r²SCAN+rVV10, corrected for spin–orbit coupling", "program": "our DFT code", "structure_from": "r²SCAN+rVV10", "spin_orbit_shift_from": {"formation energy": "r²SCAN+rVV10+SOC in our DFT code"}, "values": {"formation energy": -0.845}, "vCPU_hours": 0.11, "longest_run": "Our DFT code, r²SCAN+rVV10+SOC single point with density of states (8 atoms, 162 k-points, 1,296-point k-mesh for the density of states): 25 s on 16 vCPUs (AMD EPYC)"}, {"method": "r²SCAN, corrected for spin–orbit coupling", "program": "our DFT code", "structure_from": "r²SCAN", "spin_orbit_shift_from": {"formation energy": "r²SCAN+SOC in our DFT code"}, "values": {"formation energy": -0.823}, "vCPU_hours": 0.076, "longest_run": "Our DFT code, r²SCAN+SOC single point with density of states (8 atoms, 162 k-points, 1,296-point k-mesh for the density of states): 17 s on 16 vCPUs (AMD EPYC)"}], "hybrid functionals": [{"method": "B3LYP", "program": "our DFT code", "values": {"formation energy": -0.739}, "vCPU_hours": 1.2, "longest_run": "Our DFT code, B3LYP relaxation (8 atoms, 128 k-points, 6 steps): 4.2 min on 16 vCPUs (Intel Xeon)"}, {"method": "HSE06", "program": "our DFT code", "values": {"formation energy": -0.81}, "vCPU_hours": 0.65, "longest_run": "Our DFT code, HSE06 relaxation (8 atoms, 128 k-points, 4 steps): 1.8 min on 16 vCPUs (AMD EPYC)"}, {"method": "HSE06+D3", "program": "our DFT code", "values": {"formation energy": -0.868}, "vCPU_hours": 1.8, "longest_run": "Our DFT code, HSE06+D3 relaxation (8 atoms, 128 k-points, 6 steps): 6.2 min on 16 vCPUs (Intel Xeon)"}, {"method": "HSEsol", "program": "our DFT code", "values": {"formation energy": -0.854}, "vCPU_hours": 0.86, "longest_run": "Our DFT code, HSEsol relaxation (8 atoms, 128 k-points, 6 steps): 2.8 min on 16 vCPUs (AMD EPYC)"}, {"method": "PBE0", "program": "our DFT code", "values": {"formation energy": -0.814}, "vCPU_hours": 0.63, "longest_run": "Our DFT code, PBE0 relaxation (8 atoms, 128 k-points, 4 steps): 1.9 min on 16 vCPUs (AMD EPYC)"}, {"method": "r²SCAN0", "program": "our DFT code", "values": {"formation energy": -0.885}, "vCPU_hours": 0.69, "longest_run": "Our DFT code, r²SCAN0 relaxation (8 atoms, 128 k-points, 4 steps): 2.2 min on 16 vCPUs (AMD EPYC)"}, {"method": "r²SCANh", "program": "our DFT code", "values": {"formation energy": -0.848}, "vCPU_hours": 0.82, "longest_run": "Our DFT code, r²SCANh relaxation (8 atoms, 128 k-points, 4 steps): 2.6 min on 16 vCPUs (Intel Xeon)"}, {"method": "HSE06, corrected for spin–orbit coupling", "program": "our DFT code", "structure_from": "HSE06", "spin_orbit_shift_from": {"formation energy": "r²SCAN+SOC in our DFT code"}, "values": {"formation energy": -0.813}, "vCPU_hours": 0.062, "longest_run": "Our DFT code, r²SCAN+SOC single point with density of states (8 atoms, 162 k-points, 1,296-point k-mesh for the density of states): 14 s on 16 vCPUs (AMD EPYC)"}]}, "without_a_value": [{"methods": ["AM05 in VASP"], "why": "It ran, and gave no value of this that we count. Its report says: Elemental C couldn't be calculated in AM05, so there is no formation energy."}, {"methods": ["OFR2 in VASP"], "why": "Our set-up doesn't run it."}], "notes_on_the_results": {"notes_on_several_methods": [{"methods": ["PBE+D3", "revPBE+D3", "rVV10", "r²SCAN+D3", "r²SCAN+D4", "HSE06+D3"], "note": "Its formation energy is from hcp Hf (space group P6_3/mmc), fcc In (space group Fm-3m, not its usual form) and graphite (space group P6_3/mmc)."}]}}